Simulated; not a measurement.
{"formula": "Sr5Al2Sb6", "space_group": "Pnma", "property": "self-trapping of a carrier as a small polaron", "of": {"carrier": "hole"}, "method": {"name": "r²SCAN+rVV10 supercell at one k-point, searched from several distortions in PBEsol, with the carrier's self-interaction avoided by taking its energy from an orbital of the distorted, neutral cell and its forces from a run with a twentieth of it", "program": "VASP 6.6.1, with our DFT code for the permittivities", "known_error": "In 34 cases in oxides and halides, of which only three were free holes, it agreed with measurement on whether a carrier traps itself."}, "notes": ["Only a few of the crystal's bonds and sites were distorted, so a trap elsewhere isn't ruled out.", "The values leave out spin–orbit coupling.", "The remaining notes are on the crystal's structure and ground state.", "Without spin–orbit coupling, a narrow gap in r²SCAN+rVV10 of a compound of Sb, Te, Hg or Tl can be too wide as well as too narrow."], "caution": "Some of these results are doubtful; see the notes after them.", "structure": {"cell": {"a": 12.142, "b": 10.366, "c": 13.404}, "sites": [["Sr", "4c", 0.1618, 0.25, 0.1862], ["Sr", "8d", 0.0804, 0.0257, 0.763], ["Sr", "8d", 0.1688, 0.0212, 0.4648], ["Al", "4c", 0.3114, 0.25, 0.799], ["Al", "4c", 0.4216, 0.25, 0.5665], ["Sb", "4c", 0.1491, 0.25, 0.9359], ["Sb", "4c", 0.3549, 0.25, 0.3779], ["Sb", "4c", 0.4542, 0.25, 0.1213], ["Sb", "4c", 0.5018, 0.25, 0.9095], ["Sb", "8d", 0.1731, 0.5557, 0.1703]], "relaxed_in": "r²SCAN+rVV10", "starting_structure": "a calculated one from the Materials Project"}, "values": {"trapping_energy_eV": 0.0}, "ground_state": {"method": "r²SCAN+rVV10", "program": "our DFT code", "energy_above_hull_meV_per_atom": 0, "magnetic_order": "none"}, "notes_on_the_results": {"notes": ["The supercell has 52 atoms, and its images lie 10.4 Å apart. In that cell, at one mean-value k-point, away from Γ, VASP relaxed five starting distortions with PBEsol, in which none bound the hole, and then the likeliest of them with r²SCAN+rVV10. In r²SCAN+rVV10, at that k-point, the undistorted cell's highest filled orbital is 84% on Sb and 13% on Sr, counting only what lies within spheres about the atoms.", "No self-trapped hole was found. From the likeliest starting structure it spread too far to count as localised in both functionals, even when the forces that it exerts on the atoms were artificially increased. So the trapping energy is given as 0. A large polaron, wider than the cell, isn't ruled out.", "A starting distortion around a single atom was calculated for Sb, and for no other element. A lower state may have been missed, since the starting structures covered three of the five sites of Sb.", "Another form of this crystal is 2 meV per atom lower, so this one may be unstable to a distortion that this supercell can't hold."]}, "run_times": {"this_property": ["Our DFT code, r²SCAN single point, 2 runs (52 atoms): 15 s (8 k-points) and 30 s (24 k-points) on 16 vCPUs (AMD EPYC).", "Our DFT code, r²SCAN single point with band energies, 3 runs (52 atoms, 8 k-points): from 38 s (bands at 20 k-points) to 73 s (bands at 43 k-points) on 16 vCPUs (AMD EPYC), summing to 2.8 min.", "Our DFT code, r²SCAN DFPT Γ-point phonons, permittivity and Born charges with their ground state (52 atoms, 3×3×3 k-mesh, further k-points of its own for the field's response): 17 min on 16 vCPUs (AMD EPYC)."]}}